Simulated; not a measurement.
{"formula": "NdCo2Ge2", "space_group": "I4/mmm", "property": "Bader charges", "method": {"name": "r²SCAN, with Bader's analysis of the density", "program": "our DFT code", "known_error": "In our tests on ten compounds of lanthanides with 4f in the core, our DFT code's charge on the lanthanide was 0.03 to 0.08 e higher than VASP's, and no other element's differed by more."}, "notes": ["A Bader charge is not an oxidation state: in a salt it's usually smaller, and in an alloy it also counts how the atoms share the space.", "Our own script averages the atoms' charges, and gives any maximum of the density on a bond between two like atoms of a non-metal or metalloid to those atoms.", "Electrons between the atoms, as in an electride, count as an atom's unless the density has a maximum there.", "The remaining notes are on the crystal's structure and ground state.", "Nd is calculated as trivalent, with its 4f electrons held in the core, so their moment and levels are left out. Its PAW file is pslibrary's, regenerated with an added f projector that was set by agreement with VASP.", "r²SCAN can give a metal moments that are too large, or that the real one lacks, and can choose the wrong order."], "caution": "The crystal's structure or ground state is in some doubt; see the notes after the results.", "structure": {"cell": {"a": 4.087, "c": 9.97}, "sites": [["Nd", "2a", 0, 0, 0], ["Co", "4d", 0, 0.5, 0.25], ["Ge", "4e", 0, 0, 0.3656]], "relaxed_in": "r²SCAN", "starting_structure": "a calculated one from the Materials Project"}, "values": {"mean_charges_e": {"Nd": 1.57, "Co": -0.24, "Ge": -0.54}, "mean_basin_volumes_Å3": {"Nd": 19.0, "Co": 13.8, "Ge": 18.3}}, "ground_state": {"method": "r²SCAN", "program": "our DFT code", "energy_above_hull_meV_per_atom": 0, "magnetic_order_without_4f_moments": "antiferromagnetic"}, "notes_on_the_results": {"notes": ["The remaining notes are on the crystal's structure and ground state.", "In its magnetic order, a distortion strains the crystal by up to 1.1%, which is averaged out in the structure that is given."]}, "run_times": {"this_property": ["Our DFT code, r²SCAN single point with Bader charges (10 atoms, 800 k-points, spin-polarised): 65 s on 16 vCPUs (AMD EPYC)."]}}